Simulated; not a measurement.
{"formula": "Ni3Ru2Pt4", "space_group": "C2/m", "property": "orbital make-up of the electronic states", "method": {"name": "r²SCAN, with Löwdin's projections of the states", "program": "our DFT code", "known_error": "In our tests on 61 crystals, our DFT code and VASP agreed within 0.05 eV on a centre and 1 point on a share nine times in ten, but another choice of orbitals often changes a share by 10 to 60% of itself, and typically moves a centre by 0.1 eV, or by 0.3 for an early metal's d and 0.7 for a metal's p."}, "notes": ["Our DFT code projects the states on free atoms' orbitals, made orthogonal by Löwdin's method, and our own script averages over energy, so counts and shares are approximate.", "A shell's centre is the mean energy of the middle 80% of its filled states, over all its element's atoms, and its marks are the means around their 10% and 90% points. Its count includes its share of the bonds, so a formally empty shell has one too.", "Energies are from the Fermi level, and states are counted down to −12 eV. A shell may have gaps between its marks, so its centre is a mean and needn't be a level. Weight in a distant band can pull a mark far out, and the centre too.", "Densities of states are of both spins, and are converged to about 5%, except beside narrow peaks and in dips. Those at the Fermi level are averaged over about 0.1 eV, so beside a steep edge they take in its tail.", "The rest of the states lies in shells that aren't named, such as most elements' outer s, or in no orbital, as between the atoms. Most metals' empty p shells aren't projected on, so their neighbours' counts and shares take in part of that weight.", "These states are calculated without spin–orbit coupling, which would split Pt 5d.", "The remaining notes are on the crystal's structure and ground state.", "The magnetic orders were compared without spin–orbit coupling, which is strong on Ru, and can change which is lowest.", "r²SCAN can give a metal moments that are too large, or that the real one lacks, and can choose the wrong order."], "caution": "The crystal's structure or ground state is in some doubt; see the notes after the results.", "values": {"filled_shells": {"Ni 3d": {"electrons_per_atom": 8.8, "centre_eV": -1.9, "lower_mark_eV": -4.1, "upper_mark_eV": -0.5}, "Ru 4d": {"electrons_per_atom": 7.2, "centre_eV": -2.91, "lower_mark_eV": -6.0, "upper_mark_eV": -0.4}, "Pt 5d": {"electrons_per_atom": 8.9, "centre_eV": -4.04, "lower_mark_eV": -6.2, "upper_mark_eV": -1.1}}, "states_at_the_fermi_level_per_eV_per_atom": 1.11, "mean_states_per_eV_per_atom_in_ranges_from_the_fermi_level": {"−1.5 to 0 eV": 1.49, "−0.3 to 0 eV": 1.35, "0 to 0.3 eV": 1.01, "0 to 1.5 eV": 0.81}, "shares_at_the_fermi_level_percent": {"Ni 3d": 34, "Ru 4d": 31, "Pt 5d": 30, "the rest": 5}, "states_at_the_fermi_level_per_eV_per_atom_of_its_element": {"Ni 3d": 1.12, "Ru 4d": 1.57, "Pt 5d": 0.75}}, "structure": {"cell": {"a": 8.478, "b": 3.795, "c": 7.986, "beta": 109.15}, "sites": [["Ni", "2a", 0, 0, 0], ["Ni", "4i", 0.3322, 0, 0.4476], ["Ru", "4i", 0.3277, 0, 0.7673], ["Pt", "4i", 0.0076, 0, 0.3352], ["Pt", "4i", 0.3342, 0, 0.1112]], "relaxed_in": "r²SCAN", "starting_structure": "a calculated one from the Alexandria database"}, "ground_state": {"method": "r²SCAN", "program": "our DFT code", "energy_above_hull_meV_per_atom": 102, "magnetic_order": "ferromagnetic", "kind_of_order_is_decided_in_this_method": false}, "notes_on_the_results": {"notes": ["Within 1.5 eV of the Fermi level the density of states, per eV and atom and averaged over about 0.1 eV, is highest (1.75) at −1.10 eV. Within 1.5 eV of the Fermi level it is lowest (0.32) at the upper end of that range.", "The remaining notes are on the crystal's structure and ground state.", "The magnetic order is undecided, since the lowest states are too close to rank with confidence."]}, "run_times": {"this_property": ["Our DFT code, r²SCAN single point with density of states (9 atoms, 11×11×11 k-mesh, 20×20×20 k-mesh for the density of states, spin-polarised): 7.5 min on 16 vCPUs (Intel Xeon)."]}}